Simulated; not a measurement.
{"formula": "Cs2TlMnCl6", "space_group": "Fm-3m", "property": "magnetocrystalline anisotropy and orbital moments", "method": {"name": "r²SCAN with spin–orbit coupling, by second variation with a local stand-in for r²SCAN's exchange–correlation kernel in the spins' response", "program": "dft", "known_error": "On 20 ferromagnetic metals in our tests, given their measured structures and orders, it had the measured easy direction for 15 and the anisotropy constant within a factor of two for 10, but another order can reverse its sign."}, "notes": ["These values belong to the calculated collinear order, which may well not be the real one, and another order would have others.", "The finest k-mesh has 512 points, with 311 empty bands and a smearing of 0.1 eV.", "The remaining notes are on the crystal's structure and ground state.", "r²SCAN+U+rVV10 can choose the wrong magnetic order, or give one to a crystal that really has none."], "caution": "The crystal's structure or ground state is in some doubt; see the notes after the results.", "values": {"anisotropy_constant_MJ_per_m3": null}, "structure": {"cell": {"a": 10.568}, "sites": [["Cs", "8c", 0.25, 0.25, 0.25], ["Tl", "4a", 0, 0, 0], ["Mn", "4b", 0.5, 0.5, 0.5], ["Cl", "24e", 0.2665, 0, 0]], "relaxed_in": "r²SCAN+U+rVV10 (U = 1.7 eV on Mn)", "starting_structure": "a calculated one from the Alexandria database"}, "ground_state": {"method": "r²SCAN+U+rVV10", "program": "dft", "energy_above_hull_meV_per_atom": 33, "magnetic_order": "antiferromagnetic"}, "notes_on_the_results": {"notes": ["None of the figures below is given as a value, since it is an oxide or a halide that comes out as a metal, which is often false and then spoils the anisotropy.", "Spin–orbit coupling is added to the collinear state by second variation. In r²SCAN the spin moments within atomic spheres are Tl ±0.05, Mn ±4.13 μB. This calculation leaves out the U, so its moments and gap differ from the ground state's.", "The spins come out lying in the plane at right angles to c. Along c they cost 0.0085 meV per magnetic atom more, so K = −0.0046 MJ/m³, to within about 0.0064 from the k-points and their smearing. The order has less symmetry than the crystal, and this is for the domain whose spins are reversed by the shortest step along [011] and kept by that along [110].", "Orbital moments within atomic spheres, in second variation, with the spins along c and then along a, and positive where parallel to the atom's spin: Tl 0.003 and 0.000 μB.", "In the calculated order, spins are opposed in 2/3 of the Mn–Mn pairs at 7.47 Å and in none at 10.57 Å. The real crystal's pattern can be another.", "The remaining notes are on the crystal's structure and ground state.", "In its magnetic order, a distortion strains the crystal by up to 0.2%, which is averaged out in the structure that is given.", "The crystal comes out as a metal with its U, which suits insulators: a U favours moments, and an order of charges or orbitals that would open a gap can be missed."]}, "run_times": {"this_property": ["r²SCAN single point with force-theorem magnetic anisotropy, 2 runs (20 atoms, 64 k-points, spin-polarised): 2.0 min and 23 min (512-point k-mesh for the non-self-consistent bands) on 16 vCPUs (Intel Xeon).", "pymatgen, Ewald sums of magnetic dipoles: 1 s on 4 vCPUs (Intel Xeon).", "Together these used 6.6 vCPU-hours."]}}